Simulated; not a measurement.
{"formula": "FeAlSi", "space_group": "I4mm", "property": "Bader charges", "method": {"name": "r²SCAN, with Bader's analysis of the density", "program": "our DFT code", "known_error": "In our tests on over 100 crystals, our DFT code's and VASP's mean charges of an element differed by 0.01 e in the median, and by about 0.3 e at most, in perchlorates, where our DFT code's match a calculation with all the electrons."}, "notes": ["A Bader charge is not an oxidation state: in a salt it's usually smaller, and in an alloy it also counts how the atoms share the space.", "Our own script averages the atoms' charges, and gives any maximum of the density on a bond between two like atoms of a non-metal or metalloid to those atoms.", "Electrons between the atoms, as in an electride, count as an atom's unless the density has a maximum there.", "The remaining notes are on the crystal's structure and ground state.", "r²SCAN puts the magnetic metals Cr, Fe and Co too low in energy beside many of their compounds, so one that has been made can seem unstable, most of all where that element is among its competing phases.", "r²SCAN can give a metal moments that are too large, or that the real one lacks, and can choose the wrong order."], "caution": "The crystal's structure or ground state is in some doubt; see the notes after the results.", "values": {"mean_charges_e": {"Fe": -1.08, "Al": 1.97, "Si": -0.89}, "mean_basin_volumes_Å3": {"Fe": 14.8, "Al": 5.3, "Si": 16.0}}, "structure": {"cell": {"a": 3.051, "c": 7.784}, "sites": [["Fe", "2a", 0, 0, 0], ["Al", "2a", 0, 0, 0.3273], ["Si", "2a", 0, 0, 0.6426]], "relaxed_in": "r²SCAN", "starting_structure": "a calculated one from the Alexandria database"}, "ground_state": {"method": "r²SCAN", "program": "our DFT code", "energy_above_hull_meV_per_atom": 39, "magnetic_order": "antiferromagnetic", "kind_of_order_is_decided_in_this_method": false}, "notes_on_the_results": {"notes": ["The remaining notes are on the crystal's structure and ground state.", "The magnetic order is undecided, since the lowest states are too close to rank with confidence."]}, "run_times": {"this_property": ["Our DFT code, r²SCAN single point with Bader charges (6 atoms, 3,456 k-points, spin-polarised): 22 s on 16 vCPUs (AMD EPYC)."]}}